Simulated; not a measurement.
{"formula": "LaIn", "space_group": "Pm-3m", "property": "phonon-limited electrical resistivity", "method": {"name": "Harmonic phonons and their coupling to the electrons by linear response in r²SCAN, without spin–orbit coupling, and then the Boltzmann equation, whose result our own script scales to the converged plasma energy", "program": "dft", "known_error": "In our tests it gave 0.35 to 1.6 times the measured resistivities of 37 compounds, and typically 0.85 times."}, "notes": ["The mesh of phonons stands for a supercell 14 Å wide. The electrons' smearing of 0.4 eV, with which the phonons were calculated, can hide a weak charge-density wave. For the sums over the Fermi surface, the phonons and their coupling were interpolated onto a much denser mesh.", "The wire is a square one along an edge of the cubic cell, whose walls scatter every electron diffusely. Wires in other directions may differ: in our two tests on cubic metals, they gave up to 7% more in NiAl, and about twice as much in ReO₃.", "The mean free path isn't scaled to the converged plasma energy, and its convergence with the mesh for the Fermi surface wasn't checked. With an eighth of the points on the mesh for the Fermi surface, the resistivity comes out within 1%, and the wire's differs by under 1%. The full mesh's density of states is within 3% of the converged one. The phonons' own mesh wasn't refined.", "In our tests on 20 superconductors, λ in r²SCAN was typically 1.5 times the value inferred from experiment.", "The remaining notes are on the crystal's structure and ground state.", "A real form can lie above another if it is made at high pressure or temperature. DFT can also misrank two forms, as r²SCAN puts rutile above anatase, and hcp Co above bcc."], "caution": "The crystal's structure or ground state is in some doubt; see the notes after the results.", "values": {"resistivity_300K_microohm_cm": 46, "resistivity_rise_300K_percent_per_K": 0.34, "resistivity_77K_microohm_cm": 11, "resistivity_of_8nm_wire_along_best_of_three_axes_300K_microohm_cm": 87, "current_weighted_mean_free_path_300K_nm": 8.8, "drude_lifetime_300K_fs": 11, "electronic_thermal_conductivity_by_wiedemann_franz_300K_W_per_m_K": 16, "plasma_energy_eV": 3.2, "root_mean_square_fermi_speed_1e6_m_per_s": 0.54, "states_of_both_spins_at_fermi_level_per_eV_per_atom": 0.42, "electron_phonon_coupling_lambda": 0.25, "transport_electron_phonon_coupling": 0.4, "phonon_energy_below_which_half_of_the_transport_coupling_lies_meV": 4.2, "phonon_energy_below_which_half_of_the_resistivity_at_77K_lies_meV": 3.9}, "structure": {"cell": {"a": 3.956}, "sites": [["La", "1a", 0, 0, 0], ["In", "1b", 0.5, 0.5, 0.5]], "relaxed_in": "r²SCAN", "starting_structure": "a calculated one from the Materials Project"}, "ground_state": {"method": "r²SCAN", "program": "dft", "energy_above_hull_meV_per_atom": 19, "magnetic_order": "none"}, "notes_on_the_results": {"notes": ["In μΩ cm, the resistivity is 1207 times the transport coupling, λ_tr, over the square of the plasma energy in eV, times 0.99 for how fully 300 K excites the phonons, and times 0.96 for the rest: the current favours the states that scatter least, and the bands change within kT of the Fermi level. The rise with temperature and the value at 77 K are by Ziman's formula, which at 77 K lay 10 to 80% above the full Boltzmann equation in our tests.", "The remaining notes are on the crystal's structure and ground state.", "The crystal lies 19 meV per atom above another structure of this formula, one from our own calculations in space group I4/mmm."]}, "run_times": {"this_property": ["r²SCAN single point (2 atoms, 128 k-points): 4 s on 4 vCPUs (AMD EPYC).", "r²SCAN relaxation, 2 runs (2 atoms, 2 steps): 5 s (1,458 k-points) and 10 s (3,456 k-points) on 4 vCPUs (AMD EPYC).", "r²SCAN DFPT electron–phonon coupling with its ground state, Boltzmann resistivity and Eliashberg equations (2 atoms, 864 k-points, 32-point q-mesh, 23,328-point fine k- and q-mesh): 2.2 min on 16 vCPUs (AMD EPYC).", "Together these used 37 vCPU-minutes."]}}